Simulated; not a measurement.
{"formula": "C14H10Ag2N2O9", "space_group": "C2/c", "property": "refractive index and optical absorption", "method": {"name": "r²SCAN+rVV10 by independent particles, moved to HSE06's gap, without excitons, local fields, phonons or spin–orbit coupling", "program": "dft", "known_error": "In our tests on 54 crystals with direct gaps over 1.2 eV, it missed the refractive index measured below the gap by 3% on average, while Abbe numbers were about a quarter too high, and absorption near the edge was often only half the measured."}, "notes": ["Local fields would lower the index and the absorption most for light polarised perpendicular to its chains.", "The onsets share the error of HSE06's gap. In our tests on 80 compounds of Cu or Ag, HSE06 missed the measured gap by 0.35 eV on average, and was usually too narrow.", "Coordinates of k are in the reciprocal axes of the conventional cell.", "The remaining notes are on the crystal's structure and ground state.", "r²SCAN+rVV10 puts Cu's and Ag's filled d levels too high, so such a compound's gap is typically 0.6 to 1.1 eV too narrow, and can close."], "caution": "Some of these results are doubtful; see the notes after them.", "values": {"refractive_index_at_long_wavelengths": 1.86, "electronic_permittivity": 3.46, "refractive_index_at_589_nm": 1.92, "refractive_index_at_589_nm_by_polarisation": {"nearly perpendicular to the bc plane": 1.7, "along b": 2.0, "at 8° from c": 2.05}, "birefringence_at_long_wavelengths": 0.32, "birefringence_at_589_nm": 0.345, "abbe_number": 18, "onset_of_direct_absorption_at_1_per_μm_eV": 3.6, "onset_above_band_gap_eV": 0.26, "onset_of_direct_absorption_at_10_per_μm_eV": 4.07, "direct_absorption_at_589_nm_per_μm": 0, "efficiency_of_an_ideal_solar_cell_0.5_μm_thick_by_direct_absorption_percent": 0.9}, "structure": {"cell": {"a": 19.416, "b": 6.661, "c": 11.864, "beta": 104.99}, "sites": [["Ag", "4a", 0, 0, 0], ["Ag", "4e", 0, 0.1268, 0.25], ["C", "8f", 0.0724, 0.3867, 0.4892], ["C", "8f", 0.1098, 0.4248, 0.0398], ["C", "8f", 0.1131, 0.3694, 0.1546], ["C", "8f", 0.1425, 0.1864, 0.1978], ["C", "8f", 0.1394, 0.3007, 0.97], ["C", "8f", 0.1696, 0.0633, 0.125], ["C", "8f", 0.17, 0.1186, 0.0124], ["O", "4e", 0, 0.792, 0.25], ["O", "8f", 0.0494, 0.2759, 0.5594], ["O", "8f", 0.0649, 0.3518, 0.3833], ["O", "8f", 0.1969, 0.1809, 0.7673], ["O", "8f", 0.2236, 0.2375, 0.604], ["N", "8f", 0.199, 0.1318, 0.6686], ["H", "8f", -0.0152, 0.2891, 0.8071], ["H", "8f", 0.0926, 0.4676, 0.2107], ["H", "8f", 0.1463, 0.1424, 0.2869], ["H", "8f", 0.1381, 0.3468, 0.8823], ["H", "8f", 0.194, 0.0214, 0.9601]], "relaxed_in": "r²SCAN+rVV10", "starting_structure": "a measured one from the Crystallography Open Database"}, "ground_state": {"method": "r²SCAN+rVV10", "program": "dft", "energy_above_hull_meV_per_atom": 392, "magnetic_order": "none"}, "notes_on_the_results": {"notes": ["Every transition is moved up by 1.19 eV, which makes the least direct gap 3.36 eV, as in HSE06. The band gap in HSE06 is 3.34 eV, and without phonons nothing is absorbed between the two.", "The transition across r²SCAN+rVV10's least direct gap, at the zone-boundary point k = (1, 0, 0), is forbidden or nearly so: its Kane energy 2|p|²/m is under 0.01 eV. The first transition at that point whose mean Kane energy is 1 eV or more lies 0.78 eV higher.", "Some polarisation reaches 1 per μm at 3.57 eV, and at 3.81 eV all of them do, a spread of 0.24 eV. The first polarisation lies at 51° from a and the last at 44° from a, 7° apart. In between, the strongest absorption falls back to 1.4 per μm, at 3.76 eV.", "Up to 10 eV, the mean ε₂, smoothed by 0.1 eV, has peaks of 3.7 at 4.5 eV, 2.8 at 5.7 eV and 3.9 at 6.5 eV.", "Spin–orbit coupling, which is left out, narrows the band gap by 0.06 eV, and may move the onsets by as much.", "The remaining notes are on the crystal's structure and ground state.", "Its volume ends 8% smaller and its cell's a ends 8% shorter than in the measured structure from which it began. The calculation leaves out thermal and zero-point expansion."]}, "run_times": {"this_property": ["HSE06 single point with band energies (74 atoms, 16 k-points, bands at 4 k-points): 51 s on 32 vCPUs (AMD EPYC).", "r²SCAN+rVV10 single point with independent-particle optics (74 atoms, 30 k-points, 347 bands, k·p interpolation between the k-points): 80 s on 16 vCPUs (AMD EPYC).", "r²SCAN+rVV10 single point with independent-particle optics (74 atoms, 30 k-points, 1 k-point for the optics, 96 empty bands): 47 s on 16 vCPUs (AMD EPYC).", "Together these used 61 vCPU-minutes."]}}